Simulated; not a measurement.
{"formula": "Co2VGa", "space_group": "Fm-3m", "property": "relaxed structure and ground state", "method": {"name": "r²SCAN+rVV10", "program": "dft", "in_general": "The crystal is relaxed with density functional theory in a plane-wave PAW code, using r²SCAN+rVV10, with spin. That is r²SCAN, a meta-GGA functional, with the nonlocal rVV10 term for dispersion forces. DFT starts from a learned potential's guess (PET-MAD or PET-OMat) where that lies near the starting structure, and from the starting structure too where the guess goes far. A few collinear magnetic orders are tried wherever a moment survives, and the relaxation keeps the starting symmetry unless such an order lowers it. All this is at 0 K, for perfectly ordered crystals, without zero-point energy, spin–orbit coupling or a Hubbard U.", "caveats": ["r²SCAN puts the magnetic metals Cr, Fe and Co too low in energy beside many of their compounds, so one that has been made can seem unstable, most of all where that element is among its competing phases. In our tests, the formation energies of CoSb, Co₂P, Zr₂Co, HfCo₂, FeGe, FeSi and Cr₃Si lay about 0.1 to 0.2 eV per atom above measured ones, but those of Pt's alloys with Cr or Fe (CrPt₃, FePt, FePt₃ and Fe₃Pt) lay about as far below."]}, "notes": ["r²SCAN puts the magnetic metals Cr, Fe and Co too low in energy beside many of their compounds, so one that has been made can seem unstable, most of all where that element is among its competing phases. In our tests, the formation energies of CoSb, Co₂P, Zr₂Co, HfCo₂, FeGe, FeSi and Cr₃Si lay about 0.1 to 0.2 eV per atom above measured ones, but those of Pt's alloys with Cr or Fe (CrPt₃, FePt, FePt₃ and Fe₃Pt) lay about as far below."], "structure": {"cell": {"a": 5.701}, "sites": [["Co", "8c", 0.25, 0.25, 0.25], ["V", "4a", 0, 0, 0], ["Ga", "4b", 0.5, 0.5, 0.5]], "relaxed_in": "r²SCAN+rVV10", "starting_structure": "a measured one from the Crystallography Open Database", "before_relaxation": {"space_group": "Fm-3m", "cell": {"a": 5.782}, "sites": [["Co", "8c", 0.25, 0.25, 0.25], ["V", "4a", 0, 0, 0], ["Ga", "4b", 0.5, 0.5, 0.5]]}}, "values": {"volume_Å3_per_atom": 11.58, "density_g_per_cm3": 8.55, "formation_energy_eV_per_atom": -0.332, "cohesive_energy_eV_per_atom": 4.82, "band_gap_eV": 0.0, "magnetic_order": "ferromagnetic", "net_spin_moment_μB_per_formula_unit": 2.0, "largest_atomic_spin_moment_μB": 1.11}, "measured": ["Measured at an unlisted temperature: a = 5.782 Å (Dopovidi Akademii Nauk Ukrains'koi RSR, page 1329, 1962; COD 1524871). The relaxed volume is 4.1% smaller."], "notes_on_the_results": {"notes": ["Relaxed Co₂VGa: space group Fm-3m, 4 atoms in the primitive cell, 11.58 Å³ per atom, 8.55 g/cm³", "Neighbours: Co has 4 Ga at 2.47 Å, 4 V at 2.47 Å and 6 Co at 2.85 Å. V has 8 Co at 2.47 Å and 6 Ga at 2.85 Å. Ga has 8 Co at 2.47 Å and 6 V at 2.85 Å.", "Formation energy: −0.332 eV per atom, from ferromagnetic fcc Co (space group Fm-3m, lower in r²SCAN+rVV10 than its usual form), bcc V (space group Im-3m) and α-Ga (space group Cmce).", "Magnetism: ferromagnetic, with a net moment of 2.00 μB per formula unit (μ₀M = 0.503 T). The moments within atomic spheres, whose radii are about 0.4 of each atom's shortest bond and so grow with it, are Co 1.11 μB.", "This is the lowest state found from eight collinear starts. On the structure relaxed from parallel spins, rougher runs with fewer k-points give the states these energies in meV per Co, by the share of Co–Co pairs that are opposed: parallel, 0; 1/6 at 2.85 Å, +45; 1/3 at 2.85 Å, +108; half at 2.85 Å, +113; all at 2.85 Å, +289. With each relaxed and with the full k-points, the best other state of short period lies 105 meV per Co higher. An order that turns over less often, as with two layers up and two down, or unevenly, as with one spin in four, lies closer to parallel spins, at +40 meV per Co with the full k-points, but isn't counted as the best other state. The list leaves out further states, from +128 up.", "Band gap (r²SCAN+rVV10): none, so it is a metal. Its electrons could fill whole bands, but these overlap the next by at least 0.86 eV. The density of states at the Fermi level, averaged over about 0.1 eV, is 0.28 per eV per atom. Its spin polarisation is 100%, in favour of the majority spin. It is a half-metal: the minority spin has a gap of 0.41 eV, with the Fermi level 0.17 eV above the gap's lower edge."]}, "run_times": {"this_calculation": ["r²SCAN+rVV10 single point, 8 runs: from 5 s (4 atoms, 6×6×6 k-mesh, spin-polarised) to 12 s (8 atoms, 432 k-points, spin-polarised, light settings) on 4 vCPUs (Intel Xeon), summing to 68 s.", "r²SCAN+rVV10 single point, 4 runs (spin-polarised): from 7 s (8 atoms, 864 k-points) to 20 s (16 atoms, 432 k-points) on 16 vCPUs (Intel Xeon), summing to 47 s.", "r²SCAN+rVV10 relaxation (4 atoms, 9×9×9 k-mesh, spin-polarised, 5 steps): 9 s on 4 vCPUs (Intel Xeon).", "r²SCAN+rVV10 relaxation, 5 runs (spin-polarised): from 9 s (4 atoms, 17×17×17 k-mesh, 4 steps) to 47 s (16 atoms, 432 k-points, 6 steps) on 16 vCPUs (Intel Xeon), summing to 98 s.", "r²SCAN+rVV10 single point (4 atoms, 9×9×9 k-mesh, spin-polarised, light settings): 9 s on 4 vCPUs (Intel Xeon).", "r²SCAN+rVV10 single point with band energies, 2 runs (4 atoms, 17×17×17 k-mesh, spin-polarised): 13 s (bands at 5 k-points) and 29 s (bands at 145 k-points) on 4 vCPUs (Intel Xeon).", "Together these used 47 vCPU-minutes."]}}